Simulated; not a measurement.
{"formula": "Na2NpSnS4", "space_group": "P2/m", "property": "Mössbauer parameters", "of": {"nucleus": "237Np"}, "method": {"name": "r²SCAN", "program": "dft", "known_error": "In our tests its isomer shifts missed 6 measured ones by 6 mm/s on average, of a range of 92."}, "notes": ["The parameters are for atoms at rest. They are calculated with harder PAW data than usual. Velocities are for the γ ray of 59.54 keV. The coupling is eQVzz, for the ground level's tabulated quadrupole moment Q of +3886 mb (Stone, IAEA, INDC(NDS)-0833, 2021).", "The isomer shift is against NpAl₂, from the density at the nucleus by a straight line that is fitted to the measured shifts of 6 sites. So few sites, of which only one is in a metal, make the known error itself unsure. The one of Np(VI) was missed by 16 mm/s when it was left out of the fit. We haven't compared this nucleus's calculated couplings with measured ones.", "Spin–orbit coupling is left out, which can move the gradients at and beside Np and Sn. In our tests it moved some heavy elements' by next to nothing, and Bi's in Bi₂Se₃ by over half.", "The gradients are those of the magnetic state, whose order, uneven filling of the orbitals or slight distortion can give a site a gradient or an asymmetry that the structure's symmetry forbids.", "The remaining notes are on the crystal's structure and ground state.", "A partly filled 5f shell has several states in r²SCAN, and a calculation can end in one that is up to 0.1 eV per atom above the lowest, with another gap and another ranking of the magnetic orders.", "The ground state's moments on neptunium are the spins alone, without the orbital moments that spin–orbit coupling brings. The real moments on neptunium, and their order, may be quite different, or they may vanish.", "r²SCAN puts the filled 5f levels of neptunium too high and the empty ones too low, so the real gap may be much wider than r²SCAN's.", "r²SCAN can choose the wrong magnetic order, or give one to a crystal that really has none."], "structure": {"cell": {"a": 6.904, "b": 4.053, "c": 7.175, "beta": 109.34}, "sites": [["Na", "1a", 0, 0, 0], ["Na", "1f", 0, 0.5, 0.5], ["Np", "1e", 0.5, 0.5, 0], ["Sn", "1g", 0.5, 0, 0.5], ["S", "2m", 0.272, 0, 0.7682], ["S", "2n", 0.2717, 0.5, 0.2354]], "relaxed_in": "r²SCAN", "starting_structure": "a calculated one from the Alexandria database"}, "values": {"sites": {"Np": {"isomer_shift_mm_per_s": -1, "quadrupole_coupling_mm_per_s": null}}}, "ground_state": {"method": "r²SCAN", "program": "dft", "energy_above_hull_meV_per_atom": 37, "magnetic_order": "antiferromagnetic"}, "notes_on_the_results": {"notes": ["At Np the calculation gives a quadrupole coupling eQVzz of +26.07 mm/s, from Vzz = +13.3 at 67° to its shortest bond (to S) and η = 0.69, with Vzz in 10²¹ V/m².", "No quadrupole coupling is given as a value, since the f shell may be partly filled, and this calculation can't be relied on for which of its orbitals are filled.", "No hyperfine field is given, since at Np it usually comes mostly from the 5f electrons' orbital moment, which needs spin–orbit coupling."]}, "run_times": {"this_property": ["r²SCAN single point with electric field gradients (16 atoms, 112 k-points, spin-polarised, 800 eV cutoff): 5.2 min on 16 vCPUs (Intel Xeon)."]}}